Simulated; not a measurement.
{"material": "amorphous SiO₂/largely crystalline HfO₂ with an oxide layer of 75% C and 25% La", "family": "dipole layers between amorphous silica and largely crystalline hafnia", "design": {"dopant": "La", "codopant": "C", "share": 75}, "added_cations_1e14_per_cm2": {"C": 5.44, "La": 1.81}, "method": "Learned potentials made this structure. NEP89 quenched the two films, and PET-MAD relaxed them, and then, with every mass set to 25 u, melted the middle of the stack at 5000 K, held it at 3200 K for 4.5 ps, cooled it to 1400 K in 9 ps and then to 100 K, and relaxed it. r²SCAN at 500 eV (PAW, Γ point, dipole correction) then relaxed it for up to 12 steps, towards 0.12 eV/Å. Atoms tagged 0 stayed where the potentials put them, and those tagged 2 moved as one body. The undoped stacks' and crystalline oxides' values were calculated beforehand in the DFT code, with the same PAW files. A threshold shift is the vacuum step of a blank, which is the same stack with a layer of HfO₂, less this stack's. In trials with C alone, no chain of bonds joined the silica to the hafnia in 12 of 16 cells. The shift of such a cell is that of two separate faces with the oxide between them, and not of a bonded gate stack. About half of the carbon was free CO₂.", "check_against_measurements": "This method missed its check: for six elements, differences between mean shifts were 0.32 V off, where 0.25 was allowed and predicting no change gives 0.44. That supports a large change's direction, and not its size. The other quantities are unchecked.", "limits": "There is no silicon channel, gate metal or fixed charge, and the layer was put at the interface by hand. The potentials have no explicit long-range electrostatics. PET-MAD's energies favour large dipoles more than r²SCAN's do, so it probably exaggerates differences between layers. The slab's free faces can set its gap. The melt's height is fixed by an assumed volume for each oxide, which the added thickness mostly repeats.", "note": "This is one small glass. Its step scatters from glass to glass by 0.6 to 1.2 V, depending on the layer, so only the mean of many is a prediction. A state's shares are as the DFT code divides it among the atoms, and another division would give other shares.", "zero_of_the_shifts": "The blank only adds HfO₂ to HfO₂, which should shift nothing, yet its vacuum step lies 0.26 ± 0.05 V from that of the stack with no layer, for an unknown cause. So the zero of these shifts is unsure by about that much, and those from the blank were mostly more negative than the measured ones.", "r2SCAN": {"vacuum_step_hafnia_less_silica_eV": -2.026, "slab_gap_eV": 3.95, "highest_filled_state_shares": {"O": 0.94, "Si": 0.03, "Hf": 0.0, "C": 0.0, "La": 0.03}, "lowest_empty_state_shares": {"O": 0.45, "Si": 0.0, "Hf": 0.53, "C": 0.0, "La": 0.0}, "threshold_shift_V": 0.936, "largest_force_left_eV_per_angstrom": 1.097, "dopants": {"C": {"effective_coordination_number": 2.31, "oxygen_bond_angstrom": 1.2, "share_of_its_oxygens_on_Si": 0.07, "share_of_its_oxygens_on_Hf": 0.21}, "La": {"effective_coordination_number": 4.34, "oxygen_bond_angstrom": 2.344, "share_of_its_oxygens_on_Si": 0.36, "share_of_its_oxygens_on_Hf": 0.09}}, "Si_O_Si_bridges": 43, "oxygens_on_one_Si": 10, "O_O_bonds": 0}, "structure_from_the_learned_potentials": {"cell_angstrom": [10.5, 10.5, 30.0], "elements": "O O O Si O O Si Si O O O O O O Si O O Si Si O O O Si O O Si Si Si Si O O O Si Si O O O O O O O O O Si O Si O O O O O O Si Si Si O Si O Si O Si O O Si O Si Si O O O O O O O Hf Hf O O O Hf O O O Hf O Hf Hf O O O O Hf O Hf O O Hf O Hf O Hf O O Hf O Hf O O O O O O Hf O O O O Hf Hf Hf O O O O O Hf O Hf O O O Hf Hf Hf O O Hf O Hf O O O O O C O O O C O O O O C La O C O O La C C O O O O O", "tags": "01010100010011000111100111110000001010000111001100110011100000001111001121211112211112222111111121111222212212222111221122211112121121122122112111111111111111111111111", "positions_angstrom": [[1.491, 1.993, 8.673], [3.465, 2.492, 10.32], [9.067, 2.102, 5.167], [3.65, 10.13, 16.145], [9.126, 8.83, 7.325], [2.171, 4.607, 9.801], [10.117, 4.784, 8.049], [3.852, 3.66, 6.336], [1.049, 8.034, 7.392], [5.32, 5.378, 11.393], [8.272, 7.332, 5.324], [5.706, 0.946, 7.894], [7.414, 2.119, 9.684], [0.631, 9.941, 8.941], [5.2, 6.271, 6.951], [8.322, 10.027, 5.13], [3.523, 3.583, 7.896], [0.806, 0.868, 9.661], [2.471, 2.007, 11.506], [10.41, 3.983, 14.347], [7.369, 8.84, 11.623], [2.605, 4.09, 5.424], [10.39, 8.672, 8.327], [5.5, 1.619, 18.337], [0.402, 5.498, 11.916], [8.548, 1.962, 10.865], [7.07, 10.189, 12.496], [0.001, 4.144, 11.184], [1.323, 4.971, 5.798], [8.034, 4.657, 5.521], [4.728, 7.453, 5.945], [4.507, 6.543, 8.398], [7.152, 0.854, 8.645], [3.943, 8.838, 6.241], [3.472, 0.108, 14.596], [4.949, 4.838, 6.246], [10.089, 4.543, 9.621], [9.481, 3.463, 7.345], [6.614, 1.457, 5.448], [8.233, 0.871, 7.426], [0.058, 4.29, 5.059], [7.565, 10.165, 9.554], [1.778, 0.623, 10.969], [4.439, 8.032, 9.058], [1.112, 4.947, 7.426], [1.286, 8.006, 5.779], [9.841, 1.297, 10.161], [3.032, 0.692, 17.33], [4.82, 10.1, 5.814], [6.773, 6.34, 7.212], [9.088, 3.326, 11.575], [9.186, 8.15, 9.61], [9.26, 3.594, 5.728], [5.319, 1.043, 6.304], [2.598, 3.215, 9.128], [3.541, 0.724, 19.801], [3.889, 1.593, 18.483], [9.29, 6.03, 7.409], [9.034, 8.709, 5.7], [0.013, 8.662, 5.051], [8.076, 6.075, 6.328], [2.578, 8.879, 5.39], [1.52, 6.485, 5.302], [8.101, 0.973, 5.803], [5.493, 0.082, 12.703], [4.485, 0.976, 13.657], [7.607, 8.639, 9.977], [7.912, 0.203, 16.029], [3.565, 8.89, 7.82], [4.25, 2.17, 5.908], [2.752, 8.826, 16.278], [7.907, 0.994, 12.037], [6.89, 5.349, 24.243], [5.091, 7.193, 20.443], [4.178, 5.586, 24.343], [4.693, 9.277, 20.523], [9.483, 6.026, 14.923], [7.301, 5.748, 12.537], [0.373, 5.664, 18.908], [4.295, 1.683, 24.382], [8.202, 0.234, 24.385], [6.379, 10.485, 20.897], [7.03, 3.7, 21.021], [8.028, 9.322, 20.308], [1.757, 6.157, 15.162], [6.96, 7.276, 23.556], [1.396, 3.542, 22.773], [5.256, 7.299, 24.776], [10.476, 3.466, 24.362], [7.554, 9.784, 14.038], [3.489, 9.635, 22.183], [4.502, 4.842, 17.373], [1.447, 8.308, 12.88], [1.642, 10.335, 19.115], [8.458, 1.222, 21.936], [1.093, 10.306, 20.926], [9.552, 9.057, 24.178], [2.612, 6.8, 21.372], [3.936, 5.512, 20.687], [3.442, 4.838, 15.685], [9.682, 1.678, 20.265], [8.018, 8.034, 24.949], [8.305, 6.159, 22.412], [9.168, 5.086, 23.936], [5.685, 1.933, 22.949], [1.436, 3.885, 19.247], [2.709, 2.093, 23.3], [4.888, 5.373, 22.528], [0.752, 8.625, 18.301], [2.324, 4.999, 23.78], [2.973, 10.475, 24.542], [8.477, 8.99, 22.467], [6.38, 3.855, 22.794], [2.428, 3.991, 20.979], [9.358, 9.246, 15.21], [10.154, 3.726, 20.291], [10.251, 6.746, 24.422], [4.168, 8.913, 24.012], [6.479, 6.812, 18.983], [6.276, 1.454, 16.391], [4.625, 3.634, 24.857], [5.486, 10.494, 24.502], [8.013, 3.273, 23.841], [6.391, 8.852, 19.08], [0.192, 7.216, 21.014], [9.392, 5.734, 20.528], [8.363, 2.196, 18.85], [9.379, 1.778, 23.719], [3.289, 5.63, 13.625], [0.2, 0.328, 24.33], [3.022, 8.775, 19.44], [6.939, 3.48, 19.016], [6.822, 0.093, 22.876], [1.566, 7.244, 19.574], [0.95, 1.858, 19.069], [2.871, 7.326, 24.238], [1.682, 0.197, 22.809], [8.283, 7.397, 19.92], [1.288, 6.804, 23.031], [5.793, 8.747, 22.609], [0.366, 1.872, 22.207], [0.05, 5.097, 22.38], [0.83, 8.773, 23.145], [9.414, 10.336, 19.456], [6.313, 5.562, 11.971], [5.429, 1.856, 14.67], [7.921, 5.205, 18.954], [10.187, 9.709, 12.337], [8.304, 9.908, 15.103], [3.569, 8.005, 10.378], [5.538, 6.491, 17.284], [3.429, 1.846, 12.793], [1.194, 3.028, 11.642], [2.828, 5.561, 14.781], [0.728, 7.985, 16.068], [6.044, 3.582, 17.03], [9.966, 5.017, 14.594], [3.294, 3.115, 18.321], [5.232, 10.264, 16.437], [2.595, 6.129, 11.332], [9.43, 2.249, 16.086], [0.571, 9.019, 12.581], [5.312, 4.846, 19.343], [6.12, 8.181, 9.387], [8.389, 2.735, 15.878], [10.467, 1.8, 16.296], [2.877, 5.66, 18.856]]}, "structure_after_r2SCAN": {"cell_angstrom": [10.5, 10.5, 30.0], "elements": "O O O Si O O Si Si O O O O O O Si O O Si Si O O O Si O O Si Si Si Si O O O Si Si O O O O O O O O O Si O Si O O O O O O Si Si Si O Si O Si O Si O O Si O Si Si O O O O O O O Hf Hf O O O Hf O O O Hf O Hf Hf O O O O Hf O Hf O O Hf O Hf O Hf O O Hf O Hf O O O O O O Hf O O O O Hf Hf Hf O O O O O Hf O Hf O O O Hf Hf Hf O O Hf O Hf O O O O O C O O O C O O O O C La O C O O La C C O O O O O", "tags": "01010100010011000111100111110000001010000111001100110011100000001111001121211112211112222111111121111222212212222111221122211112121121122122112111111111111111111111111", "positions_angstrom": [[1.491, 1.993, 8.673], [3.463, 2.458, 10.317], [9.067, 2.102, 5.167], [3.832, 9.455, 15.794], [9.126, 8.83, 7.325], [2.184, 4.582, 9.836], [10.117, 4.784, 8.049], [3.852, 3.66, 6.336], [1.049, 8.034, 7.392], [5.279, 5.275, 11.53], [8.272, 7.332, 5.324], [5.706, 0.946, 7.894], [7.404, 2.122, 9.678], [0.629, 9.943, 8.92], [5.2, 6.271, 6.951], [8.322, 10.027, 5.13], [3.523, 3.583, 7.896], [0.804, 0.859, 9.64], [2.475, 1.948, 11.498], [10.071, 3.827, 14.087], [7.442, 8.736, 11.563], [2.605, 4.09, 5.424], [10.39, 8.672, 8.327], [5.65, 0.71, 18.149], [0.403, 5.455, 11.94], [8.554, 1.949, 10.835], [7.13, 10.101, 12.393], [0.026, 4.11, 11.169], [1.323, 4.971, 5.798], [8.034, 4.657, 5.521], [4.728, 7.453, 5.945], [4.507, 6.543, 8.398], [7.152, 0.854, 8.645], [3.943, 8.838, 6.241], [3.506, -0.276, 14.386], [4.949, 4.838, 6.246], [10.112, 4.541, 9.62], [9.481, 3.463, 7.345], [6.614, 1.457, 5.448], [8.233, 0.871, 7.426], [0.058, 4.29, 5.059], [7.6, 10.168, 9.556], [1.762, 0.59, 10.946], [4.437, 8.028, 9.054], [1.112, 4.947, 7.426], [1.286, 8.006, 5.779], [9.846, 1.31, 10.12], [3.223, -0.231, 17.148], [4.82, 10.1, 5.814], [6.773, 6.34, 7.212], [9.1, 3.308, 11.542], [9.214, 8.118, 9.57], [9.26, 3.594, 5.728], [5.319, 1.043, 6.304], [2.604, 3.201, 9.127], [3.698, -0.241, 19.629], [4.044, 0.651, 18.324], [9.29, 6.03, 7.409], [9.034, 8.709, 5.7], [0.013, 8.662, 5.051], [8.076, 6.075, 6.328], [2.578, 8.879, 5.39], [1.52, 6.485, 5.302], [8.101, 0.973, 5.803], [5.53, -0.098, 12.532], [4.487, 0.704, 13.525], [7.626, 8.614, 9.905], [8.32, 0.17, 15.833], [3.565, 8.89, 7.82], [4.25, 2.17, 5.908], [2.989, 8.112, 15.754], [7.95, 0.934, 11.984], [6.948, 4.325, 24.108], [5.153, 6.166, 20.361], [4.236, 4.562, 24.208], [4.79, 8.223, 20.414], [9.532, 6.04, 14.527], [7.073, 5.388, 13.001], [0.434, 4.682, 18.82], [4.353, 0.66, 24.248], [8.26, -0.789, 24.25], [6.442, 9.481, 20.775], [7.066, 2.666, 20.893], [8.088, 8.307, 20.195], [1.664, 5.444, 15.372], [7.018, 6.253, 23.422], [1.454, 2.518, 22.639], [5.315, 6.275, 24.641], [10.534, 2.443, 24.227], [7.601, 9.786, 13.97], [3.548, 8.618, 22.053], [4.496, 3.959, 17.254], [1.313, 8.173, 13.024], [1.829, 9.372, 18.993], [8.531, 0.198, 21.801], [1.19, 9.282, 20.768], [9.611, 8.033, 24.043], [2.638, 5.788, 21.211], [3.965, 4.493, 20.563], [3.421, 4.127, 15.565], [9.763, 0.658, 20.123], [8.077, 7.011, 24.815], [8.364, 5.135, 22.277], [9.227, 4.062, 23.802], [5.744, 0.909, 22.815], [1.48, 2.87, 19.069], [2.767, 1.069, 23.166], [4.947, 4.35, 22.393], [0.944, 7.731, 18.044], [2.382, 3.975, 23.645], [3.031, 9.452, 24.407], [8.536, 7.966, 22.333], [6.438, 2.831, 22.66], [2.482, 2.978, 20.836], [9.615, 9.204, 14.79], [10.242, 2.705, 20.153], [10.31, 5.722, 24.288], [4.226, 7.889, 23.877], [6.537, 5.793, 18.898], [6.379, 0.832, 16.154], [4.684, 2.61, 24.722], [5.544, 9.47, 24.368], [8.072, 2.25, 23.706], [6.435, 7.828, 18.981], [0.24, 6.26, 20.843], [9.474, 4.733, 20.388], [8.454, 1.242, 18.739], [9.438, 0.754, 23.585], [3.142, 5.315, 13.694], [0.259, -0.695, 24.195], [3.137, 7.767, 19.318], [7.007, 2.494, 18.889], [6.88, -0.93, 22.742], [1.606, 6.278, 19.396], [1.051, 0.823, 18.962], [2.93, 6.303, 24.103], [1.74, -0.827, 22.674], [8.336, 6.389, 19.807], [1.346, 5.78, 22.896], [5.851, 7.724, 22.474], [0.434, 0.843, 22.072], [0.112, 4.085, 22.237], [0.888, 7.749, 23.011], [9.439, 9.327, 19.33], [6.179, 5.33, 12.271], [5.425, 1.498, 14.582], [7.999, 4.206, 18.844], [10.214, 9.498, 11.992], [8.574, 9.872, 14.856], [3.587, 7.96, 10.394], [5.559, 5.571, 17.205], [3.433, 1.671, 12.766], [1.214, 2.99, 11.667], [2.746, 4.98, 14.836], [0.866, 7.564, 15.721], [6.109, 2.754, 16.906], [9.827, 4.939, 14.252], [3.399, 2.153, 18.19], [5.428, 9.6, 15.998], [2.613, 6.09, 11.383], [9.84, 2.66, 16.524], [0.501, 8.847, 12.518], [5.374, 3.867, 19.224], [6.124, 8.203, 9.332], [8.751, 2.911, 16.246], [10.962, 2.448, 16.778], [2.944, 4.69, 18.712]]}, "run_times": ["melt and quench of 2 cells with the learned potential PET-MAD, 64 runs (167 atoms): 2,798 to 6,594 s each on 4 vCPUs (AMD EPYC, Intel Xeon).", "r²SCAN relaxation, 121 runs (167 atoms): 194 to 1,022 s each on 16 vCPUs (AMD EPYC, Intel Xeon).", "HSE06 single point, 4 runs (167 atoms): 457 to 934 s each on 16 vCPUs (AMD EPYC, Intel Xeon)."]}